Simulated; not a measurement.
{"material": "amorphous Ta₀.₈Nb₀.₂O₁.₅₂N₀.₆₅ on monolayer MoS₂", "family": "amorphous insulators on monolayer channels", "design": {"channel": "MoS2", "host": "Ta", "guest": "Nb", "share": 0.2, "nitrogen": 0.3}, "what": "one periodic stack of amorphous Ta₀.₈Nb₀.₂O₁.₅₂N₀.₆₅ and monolayer MoS₂, with two interfaces", "formula": "Mo12Nb7Ta28H8N23O57S24", "method": "A stack is periodic, with one perfect trigonal prismatic sheet of 12 formula units between the two faces of a film of the insulator. The film was melted and quenched alone by the learned potential PET-MAD, with every mass set to 25 u, and four hydrogens on each face, which extra anions balance (two H₂O in an oxide). Restraints kept it within 21 Å, the anions apart, and each hydrogen on an anion near its face. That potential, with D3's dispersion, laid the sheet on the film and set the stack's height. Then r²SCAN+rVV10 relaxed its atoms for up to about eight steps at Γ, and r²SCAN at one other k-point lined up the sheet and the film's middle by the potentials at their atoms. The insulator's edges are medians over 6 cells of the glass alone, which PET-MAD quenched and r²SCAN relaxed. They are from PBE0 with 1/ε∞ of exact exchange, in one snapshot of PET-MAD's zero-point and 300 K vibrations. The sheet is cut from the 2H crystal, as r²SCAN+rVV10 relaxes that. Its edges are the free sheet's in HSE06, each moved as spin–orbit coupling moves r²SCAN's. The code is our DFT code, but for the crystal, the spin–orbit shifts and the glass's ε∞, which are VASP's.", "check_against_measurements": {"summary": "This method failed its check, against 20 barriers for holes by photoemission on MoS₂ and WS₂ of one or more layers. A change of insulator was 1.31 eV off (root mean square), where 0.5 was allowed and predicting no change gives 1.28. The values were 1.0 eV off, and the worst, one each of TiO₂ and ZnO, 2.5 eV. Three changes of channel on silica were 0.95 eV off, against 0.57. Six conduction edges by internal photoemission were from 0.4 eV too low to 1.4 eV too high. These figures are from before hydrogen was tethered to the anions in the melt. The channel's gap, which the barrier for electrons subtracts, is unchecked, as are the density, the permittivity and the bonds.", "properties": {}}, "caveats": ["The barriers rest on the dipoles of the film's faces, which the potential and the assumed amount of hydrogen set, and the standard errors leave that out. The potential feels no long-range field, and nothing keeps a film unpolarised. So a stack's barriers are for the film's middle, between faces whose own can differ by 2 eV. An insulator that is grown on a sheet may meet it quite differently, and its screening of the sheet's gap isn't included.", "A stack has a gap if r²SCAN gives it over 0.3 eV at its one k-point. The others are averaged in, and the mean is unsound if they are the majority.", "By our own rule, a cell is partly crystallised if its cations' strongest Bragg peak is over half a perfect crystal's. Glassy ones have 0.15 to 0.4 of it, and some lie between.", "The hybrid's gaps of these glasses can miss those of real films by about 2 eV either way. Silica's is 9.9 eV against a measured 8.9 (Afanas'ev and Stesmans, 2000).", "The quick quench leaves defects in some films, such as molecules of water, or silicon with under four anions."], "this_stack": {"electron_barrier_ev": 0.348, "hole_barrier_ev": 1.211, "r2scan_gap_at_one_k_point_ev": 1.77}, "mean_of_all_stacks": {"electron_barrier_ev": 0.465, "hole_barrier_ev": 1.091, "percent_with_a_gap": 100.0}, "partly_crystallised": false, "strongest_bragg_peak_of_the_cations": 0.214, "closest_pair_across_without_hydrogen": {"atoms": "S–N", "angstrom": 2.9}, "hydrogens_on_no_anion": 0, "oxygens_with_two_or_more_hydrogens": 0, "quench_ps": 13.8, "structure_from_learned_potential": {"lattice_angstrom": [[11.0, 0.0, 0.0], [-5.5, 9.526, 0.0], [0.0, 0.0, 26.527]], "sites_fractional": [["Mo", 0.1716, 0.6777, 0.0605], ["S", 0.8382, 0.344, 0.0017], ["S", 0.8387, 0.3438, 0.1192], ["Mo", 0.3377, 0.01, 0.0606], ["S", 0.0043, 0.6767, 0.0021], ["S", 0.0046, 0.6769, 0.1192], ["Mo", 0.1709, 0.1767, 0.0603], ["S", 0.8377, 0.8435, 0.0022], ["S", 0.8368, 0.8431, 0.1189], ["Mo", 0.3372, 0.5099, 0.06], ["S", 0.0044, 0.1768, 0.0019], ["S", 0.0059, 0.1786, 0.1191], ["Mo", 0.5035, 0.8436, 0.0608], ["S", 0.171, 0.5111, 0.0013], ["S", 0.1713, 0.5107, 0.1189], ["Mo", 0.5044, 0.3428, 0.0607], ["S", 0.1706, 0.0096, 0.0019], ["S", 0.1709, 0.0107, 0.119], ["Mo", 0.6703, 0.6762, 0.0605], ["S", 0.3383, 0.343, 0.0018], ["S", 0.3376, 0.3437, 0.1191], ["Mo", 0.8391, 0.0111, 0.061], ["S", 0.5047, 0.6775, 0.0018], ["S", 0.5027, 0.6764, 0.1187], ["Mo", 0.6715, 0.1785, 0.0604], ["S", 0.3377, 0.844, 0.0018], ["S", 0.3377, 0.8442, 0.1195], ["Mo", 0.838, 0.5096, 0.0606], ["S", 0.504, 0.1768, 0.002], ["S", 0.5045, 0.1769, 0.1194], ["Mo", 0.0042, 0.8433, 0.0606], ["S", 0.6711, 0.5094, 0.0021], ["S", 0.671, 0.5097, 0.1194], ["Mo", 0.0046, 0.3437, 0.0602], ["S", 0.673, 0.0103, 0.0037], ["S", 0.6709, 0.0127, 0.1183], ["Ta", 0.7484, 0.1758, 0.6663], ["N", 0.9229, 0.6583, 0.6077], ["O", 0.8335, 0.4927, 0.4992], ["Ta", 0.383, 0.9191, 0.6352], ["Ta", 0.2254, 0.0959, 0.5988], ["O", 0.1965, 0.9449, 0.8688], ["Nb", 0.8004, 0.9041, 0.4642], ["O", 0.1157, 0.6839, 0.3118], ["O", 0.1814, 0.6832, 0.86], ["Ta", 0.2061, 0.5662, 0.7004], ["N", 0.2221, 0.722, 0.6358], ["Ta", 0.6272, 0.0408, 0.5454], ["O", 0.3256, 0.4689, 0.2986], ["O", 0.8918, 0.2557, 0.7273], ["N", 0.1669, 0.4713, 0.636], ["O", 0.8763, 0.3448, 0.628], ["Ta", 0.0502, 0.3091, 0.5915], ["O", 0.8029, 0.3167, 0.2537], ["Ta", 0.0039, 0.554, 0.6297], ["O", 0.7306, 0.6103, 0.2912], ["N", 0.712, 0.9563, 0.4121], ["O", 0.6203, 0.1934, 0.7904], ["O", 0.4097, 0.6404, 0.8174], ["O", 0.4948, 0.0843, 0.3894], ["Ta", 0.2896, 0.6446, 0.5769], ["O", 0.1355, 0.069, 0.5355], ["N", 0.2029, 0.8097, 0.4178], ["Ta", 0.4633, 0.0976, 0.7403], ["N", 0.2358, 0.6969, 0.764], ["Ta", 0.8755, 0.9574, 0.6616], ["N", 0.9244, 0.8856, 0.2372], ["O", 0.9158, 0.1371, 0.621], ["Ta", 0.4861, 0.263, 0.3982], ["N", 0.9701, 0.0617, 0.4446], ["N", 0.7748, 0.8098, 0.6159], ["O", 0.8438, 0.1377, 0.8243], ["Ta", 0.8639, 0.1399, 0.3894], ["O", 0.6371, 0.3196, 0.3522], ["O", 0.592, 0.4189, 0.441], ["O", 0.1669, 0.4305, 0.7524], ["N", 0.1928, 0.5257, 0.3704], ["N", 0.4215, 0.7586, 0.3371], ["O", 0.2108, 0.2847, 0.5961], ["O", 0.0781, 0.5241, 0.4571], ["O", 0.3469, 0.3343, 0.5077], ["Ta", 0.3811, 0.9731, 0.4409], ["Ta", 0.4233, 0.4048, 0.5682], ["O", 0.8708, 0.2728, 0.4342], ["N", 0.0512, 0.2879, 0.517], ["O", 0.0881, 0.4395, 0.264], ["O", 0.019, 0.5524, 0.6998], ["Ta", 0.9322, 0.391, 0.4943], ["Nb", 0.7711, 0.5855, 0.4498], ["O", 0.9256, 0.8978, 0.7206], ["O", 0.3368, 0.1269, 0.4441], ["O", 0.7448, 0.0063, 0.6898], ["Ta", 0.0533, 0.7381, 0.3682], ["Ta", 0.2684, 0.6524, 0.4331], ["O", 0.3492, 0.7229, 0.2446], ["O", 0.3107, 0.0303, 0.6784], ["Nb", 0.2231, 0.8445, 0.8165], ["N", 0.888, 0.595, 0.3998], ["Ta", 0.6334, 0.2336, 0.2882], ["N", 0.6939, 0.8559, 0.3168], ["O", 0.9195, 0.1391, 0.2346], ["N", 0.6407, 0.8744, 0.2125], ["N", 0.4169, 0.9511, 0.8011], ["N", 0.0828, 0.3704, 0.8407], ["O", 0.5345, 0.3232, 0.2619], ["O", 0.3827, 0.3047, 0.3543], ["O", 0.2123, 0.3061, 0.4238], ["O", 0.4158, 0.2531, 0.6052], ["N", 0.4129, 0.5979, 0.4274], ["Ta", 0.9362, 0.2603, 0.2806], ["O", 0.7754, 0.1821, 0.3342], ["Ta", 0.6474, 0.0607, 0.8247], ["O", 0.2904, 0.9704, 0.5841], ["O", 0.845, 0.7546, 0.5039], ["O", 0.7724, 0.2187, 0.5301], ["Nb", 0.7942, 0.6874, 0.5737], ["Ta", 0.2371, 0.598, 0.2982], ["O", 0.9836, 0.8537, 0.3463], ["Ta", 0.9997, 0.2466, 0.7789], ["Ta", 0.1378, 0.0203, 0.7234], ["N", 0.5345, 0.0394, 0.2733], ["N", 0.0892, 0.0406, 0.6521], ["Ta", 0.3228, 0.4518, 0.3764], ["Nb", 0.4533, 0.7995, 0.7555], ["O", 0.2851, 0.6711, 0.5084], ["Ta", 0.1397, 0.2003, 0.4831], ["N", 0.4631, 0.9326, 0.7048], ["O", 0.0837, 0.1427, 0.7587], ["O", 0.1221, 0.8667, 0.7622], ["O", 0.7243, 0.7284, 0.4236], ["Nb", 0.8251, 0.8025, 0.2991], ["O", 0.325, 0.1435, 0.7586], ["Nb", 0.5578, 0.7642, 0.3809], ["O", 0.4493, 0.8313, 0.5825], ["O", 0.4813, 0.0276, 0.5047], ["O", 0.7133, 0.9353, 0.522], ["Ta", 0.5281, 0.8662, 0.272], ["O", 0.6222, 0.2214, 0.6973], ["O", 0.5325, 0.5771, 0.3519], ["O", 0.5263, 0.5729, 0.2274], ["N", 0.6011, 0.0741, 0.6144], ["O", 0.0086, 0.2002, 0.3397], ["N", 0.5909, 0.0436, 0.8945], ["O", 0.4036, 0.563, 0.5824], ["O", 0.4096, 0.6607, 0.704], ["Ta", 0.5198, 0.4853, 0.2828], ["O", 0.6207, 0.5141, 0.5621], ["Ta", 0.2213, 0.5654, 0.8189], ["O", 0.0532, 0.4954, 0.5602], ["O", 0.4508, 0.8416, 0.4336], ["O", 0.6269, 0.898, 0.7912], ["H", 0.7378, 0.9596, 0.2082], ["H", 0.9471, 0.9835, 0.2257], ["H", 0.6401, 0.7857, 0.2016], ["H", 0.9667, 0.8418, 0.2148], ["H", 0.4961, 0.0254, 0.9067], ["H", 0.0362, 0.3403, 0.8749], ["H", 0.6471, 0.0393, 0.9242], ["H", 0.1699, 0.9644, 0.901]]}, "structure_after_r2scan": {"lattice_angstrom": [[11.0, 0.0, 0.0], [-5.5, 9.526, 0.0], [0.0, 0.0, 26.527]], "sites_fractional": [["Mo", 0.1933, 0.7202, 0.061], ["S", 0.8594, 0.3873, 0.0019], ["S", 0.8603, 0.3875, 0.12], ["Mo", 0.36, 0.0532, 0.0612], ["S", 0.0265, 0.7204, 0.0021], ["S", 0.0267, 0.7201, 0.1201], ["Mo", 0.1933, 0.2202, 0.0605], ["S", 0.8597, 0.8871, 0.0022], ["S", 0.8587, 0.8863, 0.1195], ["Mo", 0.3586, 0.5523, 0.06], ["S", 0.0262, 0.22, 0.0018], ["S", 0.0283, 0.2218, 0.1197], ["Mo", 0.526, 0.8863, 0.0612], ["S", 0.192, 0.5535, 0.0015], ["S", 0.1931, 0.5529, 0.1195], ["Mo", 0.526, 0.3868, 0.0608], ["S", 0.193, 0.0522, 0.002], ["S", 0.1929, 0.0537, 0.1198], ["Mo", 0.692, 0.7198, 0.0608], ["S", 0.3597, 0.386, 0.0014], ["S", 0.359, 0.3867, 0.1195], ["Mo", 0.8611, 0.0543, 0.0615], ["S", 0.5261, 0.7206, 0.0016], ["S", 0.5228, 0.717, 0.1188], ["Mo", 0.6934, 0.2216, 0.0611], ["S", 0.3599, 0.8869, 0.0022], ["S", 0.36, 0.8865, 0.1203], ["Mo", 0.8597, 0.5538, 0.061], ["S", 0.5262, 0.2199, 0.0022], ["S", 0.5264, 0.2208, 0.1201], ["Mo", 0.0261, 0.8864, 0.061], ["S", 0.6929, 0.5536, 0.0021], ["S", 0.6925, 0.5534, 0.1198], ["Mo", 0.0261, 0.387, 0.0606], ["S", 0.6954, 0.0544, 0.0039], ["S", 0.6931, 0.055, 0.1199], ["Ta", 0.7434, 0.1654, 0.6656], ["N", 0.9124, 0.6484, 0.6096], ["O", 0.8331, 0.4855, 0.5008], ["Ta", 0.3762, 0.9084, 0.6337], ["Ta", 0.2151, 0.0828, 0.599], ["O", 0.1885, 0.9353, 0.8668], ["Nb", 0.7973, 0.8932, 0.4651], ["O", 0.1064, 0.6627, 0.3111], ["O", 0.1784, 0.6766, 0.8604], ["Ta", 0.1951, 0.5493, 0.7012], ["N", 0.2126, 0.7089, 0.6328], ["Ta", 0.6219, 0.0293, 0.5446], ["O", 0.3242, 0.4579, 0.299], ["O", 0.8863, 0.2483, 0.7254], ["N", 0.162, 0.4568, 0.6369], ["O", 0.8725, 0.3351, 0.6266], ["Ta", 0.04, 0.298, 0.5932], ["O", 0.7973, 0.2993, 0.253], ["Ta", 1.0, 0.549, 0.6283], ["O", 0.7314, 0.5961, 0.2926], ["N", 0.709, 0.9445, 0.4124], ["O", 0.6116, 0.1835, 0.7911], ["O", 0.3992, 0.6276, 0.8175], ["O", 0.4912, 0.072, 0.3888], ["Ta", 0.2857, 0.6312, 0.5759], ["O", 0.1286, 0.057, 0.5351], ["N", 0.1981, 0.7955, 0.4161], ["Ta", 0.4546, 0.0866, 0.74], ["N", 0.2249, 0.6823, 0.7642], ["Ta", 0.8617, 0.9422, 0.662], ["N", 0.9204, 0.8663, 0.2361], ["O", 0.9035, 0.124, 0.6225], ["Ta", 0.4848, 0.2518, 0.3985], ["N", 0.9657, 0.0538, 0.4456], ["N", 0.7571, 0.7957, 0.6162], ["O", 0.8332, 0.1207, 0.8211], ["Ta", 0.8593, 0.1283, 0.3894], ["O", 0.6361, 0.3101, 0.3526], ["O", 0.5897, 0.4069, 0.4416], ["O", 0.1617, 0.4172, 0.753], ["N", 0.1885, 0.5115, 0.3703], ["N", 0.4168, 0.7433, 0.3373], ["O", 0.2005, 0.2697, 0.5963], ["O", 0.0759, 0.5118, 0.4569], ["O", 0.3426, 0.3242, 0.508], ["Ta", 0.3755, 0.9609, 0.44], ["Ta", 0.4155, 0.3905, 0.5692], ["O", 0.8632, 0.2607, 0.4345], ["N", 0.0456, 0.2804, 0.5185], ["O", 0.0847, 0.4217, 0.264], ["O", 0.0117, 0.5399, 0.6986], ["Ta", 0.9277, 0.3805, 0.4934], ["Nb", 0.7677, 0.574, 0.4506], ["O", 0.9148, 0.8822, 0.7198], ["O", 0.3335, 0.1142, 0.444], ["O", 0.7324, 0.9937, 0.6906], ["Ta", 0.0472, 0.7222, 0.3669], ["Ta", 0.2646, 0.6411, 0.4318], ["O", 0.3443, 0.7103, 0.2451], ["O", 0.2983, 0.0176, 0.6775], ["Nb", 0.2157, 0.8331, 0.8153], ["N", 0.8837, 0.5813, 0.4007], ["Ta", 0.6309, 0.2194, 0.2893], ["N", 0.6882, 0.8401, 0.3162], ["O", 0.9151, 0.1218, 0.2339], ["N", 0.6407, 0.8674, 0.2122], ["N", 0.4104, 0.941, 0.8005], ["N", 0.068, 0.3577, 0.8389], ["O", 0.5312, 0.3087, 0.2629], ["O", 0.3786, 0.2907, 0.3551], ["O", 0.2061, 0.2968, 0.4247], ["O", 0.406, 0.2384, 0.6063], ["N", 0.4105, 0.5862, 0.427], ["Ta", 0.9312, 0.2427, 0.2798], ["O", 0.77, 0.1687, 0.3345], ["Ta", 0.6361, 0.0491, 0.8241], ["O", 0.2785, 0.9551, 0.5841], ["O", 0.8373, 0.7448, 0.5057], ["O", 0.767, 0.2077, 0.5301], ["Nb", 0.7824, 0.6752, 0.5745], ["Ta", 0.2324, 0.5828, 0.2973], ["O", 0.9787, 0.8395, 0.3464], ["Ta", 0.9892, 0.2321, 0.7776], ["Ta", 0.1272, 0.0046, 0.7222], ["N", 0.5312, 0.0243, 0.2749], ["N", 0.0747, 0.0229, 0.651], ["Ta", 0.3207, 0.4396, 0.3764], ["Nb", 0.4423, 0.7866, 0.7554], ["O", 0.2851, 0.6561, 0.5074], ["Ta", 0.1339, 0.1921, 0.4841], ["N", 0.4471, 0.9191, 0.7048], ["O", 0.0748, 0.1301, 0.7564], ["O", 0.1114, 0.851, 0.7615], ["O", 0.7224, 0.7175, 0.4242], ["Nb", 0.8215, 0.7883, 0.2986], ["O", 0.3148, 0.1293, 0.7581], ["Nb", 0.5546, 0.7533, 0.381], ["O", 0.4427, 0.8188, 0.5826], ["O", 0.476, 0.0146, 0.5041], ["O", 0.7067, 0.9221, 0.5227], ["Ta", 0.5262, 0.8525, 0.2717], ["O", 0.6149, 0.2076, 0.6973], ["O", 0.5309, 0.5637, 0.3525], ["O", 0.5277, 0.5634, 0.2291], ["N", 0.593, 0.0623, 0.6141], ["O", 0.0028, 0.1844, 0.3396], ["N", 0.5863, 0.0366, 0.8945], ["O", 0.3996, 0.5507, 0.5841], ["O", 0.4, 0.6494, 0.7043], ["Ta", 0.5207, 0.4737, 0.2839], ["O", 0.6132, 0.5, 0.5629], ["Ta", 0.2114, 0.5541, 0.8197], ["O", 0.0508, 0.4885, 0.5608], ["O", 0.4471, 0.8301, 0.4326], ["O", 0.6137, 0.8828, 0.7922], ["H", 0.7329, 0.9571, 0.2055], ["H", 0.937, 0.9619, 0.224], ["H", 0.6497, 0.7822, 0.2036], ["H", 0.9611, 0.8225, 0.2127], ["H", 0.5126, 0.0581, 0.9078], ["H", 0.0197, 0.3241, 0.8728], ["H", 0.6181, 0.996, 0.9225], ["H", 0.1512, 0.9402, 0.899]]}, "definitions": "The barrier for holes is the channel's valence edge less the insulator's, and that for electrons is the insulator's conduction edge less the channel's. By our own rule, the glass's valence edge passes over one filled level for every 20 anions, which in oxides usually puts it 0.2 to 0.7 eV under the highest, and with nitrogen can put it further. Its conduction edge passes over up to as many empty levels that are spread over fewer than ten atoms.", "run_times": ["r²SCAN and HSE06 on the channel in our DFT code, 2 runs (3 to 12 atoms): 8 to 30 s each on 16 vCPUs (AMD EPYC, Intel Xeon).", "melt, quench and vibrations of the glass with PET-MAD, 6 runs (95 atoms): 1,629 to 1,989 s each on 4 vCPUs (AMD EPYC).", "r²SCAN relaxation of the glass in our DFT code, 6 runs (95 atoms): 158 to 408 s each on 16 vCPUs (AMD EPYC, Intel Xeon).", "levels of the glass in our DFT code, once with HSE06 and twice with dielectric-dependent PBE0, 6 runs (95 atoms): 181 to 330 s each on 16 vCPUs (AMD EPYC, Intel Xeon).", "melt and quench of the film with PET-MAD, 16 runs (123 atoms): 749 to 2,502 s each on 4 vCPUs (AMD EPYC, Intel Xeon).", "relaxation of the sheet on the film with PET-MAD and D3, 16 runs (159 atoms): 162 to 1,075 s each on 4 vCPUs (AMD EPYC, Intel Xeon).", "r²SCAN+rVV10 relaxation of the stack in our DFT code, 16 runs (159 atoms): 79 to 148 s each on 16 vCPUs (AMD EPYC, Intel Xeon)."]}